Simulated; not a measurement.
{"layers_of": "NH3", "formula": "H3N", "series": "Only the coverage changes.", "face": "ScSi(010)", "about": "Part of a network of reactions for the thermal atomic layer deposition of ScSi on itself. The slab was cut from the crystal at rev-vdW-DF2's lattice (a = 3.975, b = 9.870, c = 3.658 Å), and is 7.6 Å thick, with its lowest 50% of atoms held and Sc and Si outermost. In rev-vdW-DF2 it had the lowest surface energy of 26 endings of 9 low-index faces that aren't polar, each in its smallest cell, at chemical potentials midway between those of the film's equilibria with its two neighbouring solids. In rev-vdW-DF2's tests of this slab with Cl, CO and an adatom, a finer k-mesh than the energies' moved an energy of adsorption by up to 0.01 eV (0.6%), a wider cell (where the site was the same) by 0.007 eV (0.3%), and more held layers by 0.02 eV (1.1%), where the percentages are of those energies' mean size. Its low work function can bring the program's warning of density in the vacuum, but 7.5 Å more vacuum moved the energies of HN(CH₃)₂, CH₃ and Br by at most 0.001 eV (0.1% of their binding).", "method": "Plane-wave PAW DFT in our DFT code. rev-vdW-DF2 made the structures and vibrations, from starts that learned potentials proposed, and r²SCAN+rVV10, optB88-vdW and RPBE are single points on those structures. optB88-vdW is close kin to rev-vdW-DF2, so their agreement shows little. RPBE has no dispersion, so it binds large fragments too weakly, to the slab and to each other. A star marks what is adsorbed. Energies are electronic, with no zero-point energy unless they say so. PET-MAD ran with D3 dispersion. The slab is Sc32Si32, with its lowest 32 atoms held, in a cell of 1.16 nm² by 25 Å, with a dipole correction. Its k-mesh is 2×2 shifted for structures and 3×3 for energies, which are extrapolated from a Gaussian smearing of 0.2 eV. Each energy had a search for lower electronic states. rev-vdW-DF2's also tested for a magnet, and the other methods have spin only where it found one. Each layer is the lowest that was found with every copy whole and touching the slab, and with no atom of the slab over about 1.8 Å from its site. It has to repeat with the cell, so an order that doesn't fit is missed. Copies may not come within bonding distance, of about 1.25 single bonds, except by metal, Si or B atoms, or as bare P. Nothing here tests a layer against breaking up, or against a compound of the film.", "known_errors": ["Against 9 binding energies of H, O and small molecules on Ru, Rh and Ir, derived from measurements, the mean absolute error was 0.33 eV (29% of the mean size) in rev-vdW-DF2, 0.49 (43%) in r²SCAN+rVV10, 0.33 (29%) in optB88-vdW and 0.29 (25%) in RPBE. In rev-vdW-DF2, all of them were too strong. RPBE's error is mostly that of NH₃ and two alkanes, which it binds too weakly or not at all. In rev-vdW-DF2, 7 differences between them of over 0.2 eV (0.61 on average) were 25% off, and 100% had the right sign. So rev-vdW-DF2 missed our pass mark (0.2 eV and 25%, with differences under 50% off and 85% right in sign). Trends between faces are barely tested. No measured case had a halogen, a precursor or a large ligand, or was on Mo or a compound.", "Against the 7 densest layers seen in vacuum on Ru and Rh, the mean absolute error was 0.10 of a layer (17% of the mean size) in rev-vdW-DF2, 0.14 (23%) in r²SCAN+rVV10, 0.10 (17%) in optB88-vdW and 0.08 (14%) in RPBE. Ours end where one more molecule binds by under 30 kT, partly at assumed temperatures, and Cl's and Br's were 56% and 31% too dense in rev-vdW-DF2, though slow sticking may limit the measured ones. Against 2 measured falls of binding with coverage on Ru, the mean absolute error was 0.18 eV (41% of the mean size) in rev-vdW-DF2, 0.15 (34%) in r²SCAN+rVV10, 0.18 (40%) in optB88-vdW and 0.07 (16%) in RPBE. So rev-vdW-DF2 met our pass mark (20% in the layers, and 0.2 eV and 50% in the falls). No measured case was of a large ligand, or on Mo or a compound.", "For 42 random fragments and faces, a search twice as long from another seed differed by 0.010 eV a copy on average over 216 counts (4% of their mean change with coverage), and 0.24 at worst, where no atom of the slab had moved by over 0.8 Å. Where one had, it was 0.037 eV a copy on average over 69 counts (11% of their mean change with coverage), and 0.23 at worst.", "In 54 random cases with no spin in the narrower cells, VASP's r²SCAN+rVV10 gave the changes in a copy's mean energy with coverage within 0.011 eV of this program's on average (2.4% of their mean size), and 0.05 eV at worst."], "search": "At each count the learned potential PET-MAD began 64 to 96 relaxations, of ordered and random arrangements and of changes to the lowest. Another learned potential also ranked the lowest, with short anneals. DFT relaxed up to 7 of each count, and a lower one may exist.", "reaction": "NH3(g) → NH3*", "how_to_read": "A further copy's energy is the mean for those added since the row before. Structures have z from the clean slab's highest atom, and leave out H. Distances between copies leave out H. Only the last listed copy vibrates, with everything else still, and it needn't be a typical one.", "clean_face_in_rev-vdW-DF2": {"sides_Å": [[10.8, 0.0], [-0.9, 10.77]], "repeats_of_its_smallest_cell": 8, "work_function_eV": 2.93, "highest_atoms_Å": "Si 6.81 7.40 -2.08; Si 1.41 7.40 -2.08; Si 4.34 4.71 -2.08; Si 7.26 2.02 -2.08; Si 9.74 4.71 -2.08; Si 1.86 2.02 -2.08; Si 3.89 10.10 -2.08; Si 9.29 10.10 -2.08; Si 5.58 6.06 -0.42; Si 0.17 6.06 -0.42; Si 3.10 3.37 -0.42; Si 6.02 0.67 -0.42; Si 8.50 3.37 -0.42; Si 0.62 0.67 -0.42; Si 2.65 8.75 -0.42; Si 8.05 8.75 -0.42; Sc 8.28 6.06 0.00; Sc 2.87 6.06 0.00; Sc 5.80 3.37 0.00; Sc 8.72 0.67 0.00; Sc 0.40 3.37 0.00; Sc 3.32 0.67 0.00; Sc 5.35 8.75 0.00; Sc -0.05 8.75 0.00"}, "layers": [{"copies": 1, "per_nm²": 0.9, "each_further_copy_eV": {"rev-vdW-DF2": -1.03, "r²SCAN+rVV10": -1.09, "optB88-vdW": -1.05, "RPBE": -0.64, "range": "0.45 eV, 47% of their mean size (0.06 eV without RPBE)", "signs": "agree"}, "in_rev-vdW-DF2": {"copies_by_their_bonds": {"N to 1 Sc": 1}, "bonds_to_the_slab_Å": {"N–Sc": "2.34"}, "mean_bader_charge_e": -0.02, "work_function_eV": 2.5, "largest_move_of_a_slab_atom_Å": 0.07, "the_last_copy's_wavenumbers_cm-1": "37 66 76 276 426 433 1109 1581 1585 3315 3430 3442", "structure_Å": "N 3.25 0.59 2.41"}}, {"copies": 4, "per_nm²": 3.4, "each_further_copy_eV": {"rev-vdW-DF2": -0.98, "r²SCAN+rVV10": -1.01, "optB88-vdW": -1.0, "RPBE": -0.59, "range": "0.42 eV, 47% of their mean size (0.03 eV without RPBE)", "signs": "agree"}, "mean_of_all_copies_eV": {"rev-vdW-DF2": -0.99, "r²SCAN+rVV10": -1.03, "optB88-vdW": -1.01, "RPBE": -0.61}, "in_rev-vdW-DF2": {"copies_by_their_bonds": {"N to 1 Sc": 4}, "bonds_to_the_slab_Å": {"N–Sc": "2.34"}, "to_the_nearest_other_copy_Å": "5.40", "mean_bader_charge_e": -0.12, "work_function_eV": 2.31, "largest_move_of_a_slab_atom_Å": 0.07, "the_last_copy's_wavenumbers_cm-1": "50 63 64 274 426 432 1101 1568 1568 3267 3389 3394", "structure_Å": "N 8.33 6.11 2.41; N 8.78 0.73 2.41; N 3.38 0.73 2.41; N 2.93 6.11 2.41"}}, {"copies": 6, "per_nm²": 5.2, "each_further_copy_eV": {"rev-vdW-DF2": -0.94, "r²SCAN+rVV10": -0.97, "optB88-vdW": -0.99, "RPBE": -0.51, "range": "0.48 eV, 56% of their mean size (0.05 eV without RPBE)", "signs": "agree"}, "mean_of_all_copies_eV": {"rev-vdW-DF2": -0.97, "r²SCAN+rVV10": -1.01, "optB88-vdW": -1.01, "RPBE": -0.58}, "in_rev-vdW-DF2": {"copies_by_their_bonds": {"N to 1 Sc": 6}, "bonds_to_the_slab_Å": {"N–Sc": "2.34 to 2.35"}, "to_the_nearest_other_copy_Å": "3.74 to 4.04", "mean_bader_charge_e": -0.16, "work_function_eV": 2.45, "largest_move_of_a_slab_atom_Å": 0.08, "the_last_copy's_wavenumbers_cm-1": "71 87 128 266 424 430 1123 1557 1564 3213 3317 3345", "structure_Å": "N 5.81 3.55 2.40; N 5.36 8.93 2.40; N 8.61 6.03 2.41; N 3.02 0.62 2.41; N 2.58 6.00 2.41; N 9.05 0.65 2.41"}}, {"copies": 8, "per_nm²": 6.9, "each_further_copy_eV": {"rev-vdW-DF2": -0.85, "r²SCAN+rVV10": -0.9, "optB88-vdW": -0.91, "RPBE": -0.33, "range": "0.58 eV, 78% of their mean size (0.06 eV without RPBE)", "signs": "agree"}, "mean_of_all_copies_eV": {"rev-vdW-DF2": -0.94, "r²SCAN+rVV10": -0.98, "optB88-vdW": -0.98, "RPBE": -0.51}, "in_rev-vdW-DF2": {"copies_by_their_bonds": {"N to 1 Sc": 8}, "bonds_to_the_slab_Å": {"N–Sc": "2.36"}, "to_the_nearest_other_copy_Å": "3.67", "mean_bader_charge_e": -0.18, "work_function_eV": 2.54, "largest_move_of_a_slab_atom_Å": 0.07, "the_last_copy's_wavenumbers_cm-1": "90 107 187 261 393 407 1101 1554 1571 3200 3301 3326", "structure_Å": "N 5.84 3.65 2.41; N -0.01 9.03 2.41; N 3.60 0.74 2.41; N 8.56 6.12 2.41; N 2.83 5.77 2.41; N 0.11 3.30 2.41; N 5.07 8.68 2.41; N 8.68 0.38 2.41"}}, {"copies": 9, "per_nm²": 7.7, "each_further_copy_eV": {"rev-vdW-DF2": 0.17, "r²SCAN+rVV10": 0.13, "optB88-vdW": 0.12, "RPBE": 0.81, "range": "0.69 eV, 224% of their mean size (0.05 eV without RPBE)", "signs": "agree"}, "mean_of_all_copies_eV": {"rev-vdW-DF2": -0.82, "r²SCAN+rVV10": -0.86, "optB88-vdW": -0.86, "RPBE": -0.37}, "in_rev-vdW-DF2": {"copies_by_their_bonds": {"N to 1 Sc": 9}, "bonds_to_the_slab_Å": {"N–Sc": "2.36 to 2.50"}, "to_the_nearest_other_copy_Å": "2.70 to 3.69", "mean_bader_charge_e": -0.18, "work_function_eV": 2.52, "largest_move_of_a_slab_atom_Å": 0.3, "the_last_copy's_wavenumbers_cm-1": "123 186 208 237 427 498 1053 1541 1577 3205 3326 3344", "structure_Å": "N 1.53 6.14 2.38; N 8.25 6.26 2.42; N 0.32 3.06 2.39; N 5.07 8.90 2.40; N 6.27 3.14 2.38; N 8.62 0.35 2.42; N 3.31 1.02 2.42; N 0.00 9.11 2.39; N 4.22 5.85 2.39"}}, {"copies": 10, "per_nm²": 8.6, "each_further_copy_eV": {"rev-vdW-DF2": 0.27, "r²SCAN+rVV10": 0.21, "optB88-vdW": 0.21, "RPBE": 0.94, "range": "0.73 eV, 179% of their mean size (0.06 eV without RPBE)", "signs": "agree"}, "mean_of_all_copies_eV": {"rev-vdW-DF2": -0.71, "r²SCAN+rVV10": -0.75, "optB88-vdW": -0.75, "RPBE": -0.24}, "in_rev-vdW-DF2": {"copies_by_their_bonds": {"N to 1 Sc": 10}, "bonds_to_the_slab_Å": {"N–Sc": "2.37 to 2.56"}, "to_the_nearest_other_copy_Å": "2.69 to 3.44", "mean_bader_charge_e": -0.17, "work_function_eV": 2.51, "largest_move_of_a_slab_atom_Å": 0.31, "the_last_copy's_wavenumbers_cm-1": "119 175 207 229 396 485 1066 1549 1573 3195 3313 3336", "structure_Å": "N 10.20 0.63 2.39; N 8.29 4.75 2.40; N 0.51 3.60 2.39; N 0.28 8.37 2.37; N 3.26 0.64 2.45; N 3.05 5.93 2.44; N 5.33 3.39 2.38; N 4.82 8.73 2.39; N 7.49 0.69 2.36; N 8.06 7.43 2.41"}}], "denser_layers": "With 11 copies PET-MAD's relaxations left no such layer: a copy rose out of contact with the slab (32 starts). DFT didn't try that count. So the last row is where the search ended, and a real layer may saturate before or after it.", "lower_structures": ["In rev-vdW-DF2, with 10 in the cell, a start in which a copy rose out of contact with the slab ended 0.71 eV a cell lower, so that layer is at best metastable."], "whether_the_methods_agree_on_further_copies": {"margin_eV": 0.05, "on_each_member's_sign": {"agree": 6, "disagree": 0}, "on_each_pair's_order": {"agree": 13, "disagree": 0, "too_close_to_tell": 2}}, "at_equilibrium": {"about": "Which of these counts, or none, has the lowest free energy under 10 Pa of NH3 as an ideal gas. Every copy is given the last one's harmonic vibrations, or the nearest row's where that copy isn't bound as most are, with modes under 50 cm⁻¹ raised to that. The entropy of their arrangement is left out, so it's rough, and it says nothing of how fast the layer forms, or of whether it reacts instead.", "°C": [200, 300, 400], "copies": {"rev-vdW-DF2": [0, 0, 0], "r²SCAN+rVV10": [1, 0, 0], "optB88-vdW": [1, 0, 0], "RPBE": [0, 0, 0]}, "the_next_lowest_in_rev-vdW-DF2": ["1, at +0.02 eV a cell", "1, at +0.22 eV a cell", "1, at +0.42 eV a cell"]}, "run_times": ["a search for a fragment's layers with the learned potential PET-MAD (112 atoms): 2,765 s on 16 vCPUs (Intel Xeon).", "anneals by molecular dynamics, and relaxations with a learned potential, and not DFT, 6 runs (68 to 104 atoms): 103 to 128 s each on one shared H100.", "relaxations with a learned potential, and not DFT, 6 runs (68 to 104 atoms): 1 to 4 s each on one shared H100.", "rev-vdW-DF2 relaxation of a slab in our DFT code, 27 runs (64 to 104 atoms): 66 to 792 s each on 16 vCPUs (AMD EPYC, Intel Xeon).", "rev-vdW-DF2 single point on a slab in our DFT code, with a search for lower electronic states, 8 runs (64 to 104 atoms): 26 to 626 s each on 16 vCPUs (AMD EPYC, Intel Xeon).", "r²SCAN+rVV10 single point on a slab in our DFT code, with a search for lower electronic states, 7 runs (64 to 104 atoms): 98 to 382 s each on 16 vCPUs (AMD EPYC, Intel Xeon).", "optB88-vdW single point on a slab in our DFT code, with a search for lower electronic states, 7 runs (64 to 104 atoms): 34 to 111 s each on 16 vCPUs (AMD EPYC, Intel Xeon).", "RPBE single point on a slab in our DFT code, with a search for lower electronic states, 7 runs (64 to 104 atoms): 26 to 129 s each on 16 vCPUs (AMD EPYC, Intel Xeon).", "rev-vdW-DF2 force constants of an adsorbate by finite differences in our DFT code, 6 runs (68 to 104 atoms): 256 to 1,286 s each on 16 vCPUs (AMD EPYC, Intel Xeon)."]}